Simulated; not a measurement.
{"formula": "YRhAl", "space_group": "Pnma", "property": "optical response and colour of a metal", "method": {"name": "r²SCAN", "program": "dft", "known_error": "In our tests on 21 metals, its reflectance near 633 nm missed the measured one by 4 percentage points in the median, but by 19 to 28 in copper, TiN and AuAl₂, and in an earlier test by 38 in VN."}, "notes": ["The spectrum is that of independent particles, without local fields or spin–orbit coupling. The free electrons' damping isn't calculated, but taken as 0.1 eV. The transitions between bands are smeared by 0.1 eV, and their lifetimes, which would smooth peaks and dips, are left out.", "A reflectance is a flat surface's at normal incidence, and the colour is that of its mirror reflection in daylight. They and ε are means over polarisations. The film is free-standing and has that mean ε, and the sunlight is AM1.5G. The sphere is far smaller than the wavelength, and a value for a range is a mean over photon energy.", "The lowest plasmon is taken as the first energy at which ε₁ rises through zero with an ε₂ under 2, or under 5 if that zero is sharp. The strongest peak of energy loss can lie far higher. Over 8 eV ε₁ often grazes zero, so the plasmon can be many eV wide, and another zero could have counted. Its energy hasn't been tested against measurement."], "structure": {"cell": {"a": 6.935, "b": 4.203, "c": 15.687}, "sites": [["Y", "4c", 0.0298, 0.25, 0.2189], ["Y", "4c", 0.157, 0.25, 0.4394], ["Rh", "4c", 0.23, 0.25, 0.0693], ["Rh", "4c", 0.263, 0.25, 0.8154], ["Al", "4c", 0.0044, 0.25, 0.938], ["Al", "4c", 0.1412, 0.25, 0.6481]], "relaxed_in": "r²SCAN", "starting_structure": "a guess, made by putting other elements into another crystal's structure, and relaxing or resizing it with learned potentials"}, "values": {"unscreened_plasma_energy_of_free_electrons_eV": 2.89, "least_unscreened_plasma_energy_over_polarisations_eV": 1.94, "polarisation_of_plasmon_and_onset": "along b", "lowest_plasmon_eV": 14.44, "interband_onset_eV": null, "reflectance_percent": {"450 nm": 52, "550 nm": 51, "633 nm": 53, "650 nm": 54}, "permittivity_at_633_nm": {"ε1": -1.3, "ε2": 17}, "interband_ε2": {"0.5 eV": 90, "0.75 eV": 60, "1 eV": 37, "1.25 eV": 31, "1.5 eV": 25, "2 eV": 17, "3 eV": 14, "5 eV": 7.1}, "plasmonic_quality_−ε1/ε2_at_633_nm": 0.08, "colour_CIELAB": {"L*": 77, "a*": 2, "b*": -1, "C*": 2}, "sunlight_absorbed_by_an_opaque_piece_percent": 41, "daylight_through_a_10_nm_film_percent": 26, "width_of_hyperbolic_range_eV": 0.0, "absorption_of_a_small_sphere_in_water_um2_per_um3": {"400 to 700 nm": 16, "700 to 1350 nm": 5.4}, "mean_interband_ε2_from_800_to_2500_nm": 45}, "ground_state": {"method": "r²SCAN", "program": "dft", "energy_above_hull_meV_per_atom": 17, "magnetic_order": "none"}, "notes_on_the_results": {"notes": ["The free electrons' plasma energy is 2.89 eV (2.7 along a, 3.7 along b and 1.9 along c). The plasmon is given for light polarised along b, where the crystal conducts best. That polarisation's ε₁ first rises through zero at 1.72 eV, but with an ε₂ of 16 that is too damped to count as a plasmon. The lowest zero that is sharp, or has little loss, is the plasmon at 14.44 eV.", "For light polarised along b, the ε₂ of the transitions between bands is already over 1 at 0.3 eV, the lowest energy that is looked at, so no onset is given. A clear window, in which it stays under 1 just above the plasmon, is looked for only where the plasmon lies under 5 eV.", "At 633 nm, by axis, ε is −4.2 + 17i along a, 2.7 + 18i along b and −2.4 + 16i along c. Depending on the polarisation, it reflects 56% along a, 50% along b and 53% along c, a contrast of 6 points.", "The absorption of a small sphere of it in water has no strong, clear peak between 0.5 and 5 eV, but rises to 70 μm² per μm³ by 5 eV. The sphere's plasmon needs ε₁ near −3.5 and a small ε₂.", "From 2.47 eV to 3.20 eV, ε₁ is negative for one polarisation and positive for another, and that is the widest of several such stretches. But to count as hyperbolic it has to be larger in size than ε₂ in both, and no such range is 0.05 eV wide. Within that stretch it comes nearest at 2.60 eV, where ε is 0.88 + 14i along a, −1.3 + 18i along b and −2.1 + 19i along c.", "The remaining notes are on the crystal's structure and ground state.", "The crystal lies 17 meV per atom above another structure of this formula, one built by analogy with a form of HoRhAl, in space group Pnma too but with its atoms arranged differently."]}, "run_times": {"this_property": ["r²SCAN single point with independent-particle optics (24 atoms, 140 k-points, 70-point k-mesh for the optics, 340 bands, k·p interpolation between the k-points): 64 s on 16 vCPUs (AMD EPYC)."]}}